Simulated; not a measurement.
{"formula": "MgCdSe2", "space_group": "R3m", "property": "band gap's change with temperature", "method": {"name": "the non-adiabatic theory of Allen, Heine and Cardona, with r²SCAN's electrons and harmonic phonons from displaced atoms in a supercell, and a learned potential's thermal expansion", "program": "VASP 6.6.1, with our DFT code for the Born charges, the electronic permittivity and the expansion's effect on the gap; UPET 0.3.1 for the learned potentials; phonopy 4.13.0 to test the phonons; and our own scripts for the force constants, the longest polar waves, Fröhlich's estimate and the expansion", "known_error": "In our tests on tetrahedral group IV, III–V and II–VI semiconductors, 12 slopes near 300 K were typically 12% off measurement, mostly too gentle, and 15 zero-point shifts 40% off (most against the values in Miglio et al., arXiv:2011.12765), mostly too large in size, but other crystals may err far more: in LiH the method missed nearly all of the gap's measured fall from 0 to 300 K."}, "notes": ["Each shift, and each change of the cell, is from the static crystal, whose atoms are at rest. A band edge's shift is positive upward in energy. The edges' wave vectors are the ground state's, and a real or warm crystal may order its valleys otherwise. Excitons, spin–orbit coupling and the phonons' anharmonicity are left out.", "The thermal expansion is by the quasi-harmonic approximation to first order, in the learned potential PET-OMAD, on a structure that the potential relaxed and DFT didn't. Its strains are put on the cell that is given, and DFT gives their effect on the gap.", "Such potentials' expansions are typically 10 to 20% off measurement, and sometimes far more, and they often err on which axis expands more.", "The phonons were calculated in one supercell, of 108 atoms and with one wave vector for its electrons, and interpolated to a mesh of 26×26×26, with a correction for longer polar waves.", "A broadening of the levels by 20 meV leaves the polar phonons' part of the slope unsure by about 20%, and usually too steep.", "The interpolation has the atoms' dipoles but not their quadrupoles, which overstates the piezoelectric coupling to sound, and can steepen the gap's fall by a few hundredths of a meV/K.", "The vibrations are calculated without rVV10, in the cell that was relaxed with it.", "Fröhlich's binding, αħω, is what the field of the polar phonons alone would give a carrier at its band edge, and is only for comparison. Its mass is the square of the mean of √m over directions and over the edge's bands, a polar phonon's energy from the edge.", "The gap at 300 K is the ground state's gap plus the shift, so it has that gap's error.", "The remaining notes are on the crystal's structure and ground state.", "The gap in r²SCAN+rVV10 is typically 20 to 30% too narrow, by our tests."], "structure": {"cell": {"a": 4.256, "c": 20.806}, "sites": [["Mg", "3a", 0, 0, 0], ["Cd", "3a", 0, 0, 0.4979], ["Se", "3a", 0, 0, 0.3709], ["Se", "3a", 0, 0, 0.8768]], "relaxed_in": "r²SCAN+rVV10", "starting_structure": "a calculated one from the Alexandria database"}, "values": {"slope_at_300_K_meV_per_K": -0.61, "zero_point_shift_meV": -98, "shift_at_300_K_meV": -235, "change_from_0_to_300_K_meV": -137, "band_gap_at_300_K_in_r²SCAN+rVV10_eV": 1.61, "by_vibrations_at_a_fixed_lattice": {"slope_at_300_K_meV_per_K": -0.58, "zero_point_shift_meV": -86, "shift_at_300_K_meV": -221}, "by_thermal_expansion": {"slope_at_300_K_meV_per_K": -0.03, "zero_point_shift_meV": -12, "shift_at_300_K_meV": -14}, "valence_edge_at_a_fixed_lattice": {"at": "Γ", "slope_at_300_K_meV_per_K": 0.33, "zero_point_shift_meV": 54, "shift_at_300_K_meV": 130}, "conduction_edge_at_a_fixed_lattice": {"at": "Γ", "slope_at_300_K_meV_per_K": -0.24, "zero_point_shift_meV": -32, "shift_at_300_K_meV": -91}, "frohlich_coupling": {"hole": 1.3, "electron": 0.57}, "frohlich_binding_meV": {"hole": 40, "electron": 18}, "frohlich_mass_m_e": {"hole": 0.8, "electron": 0.16}, "mean_electronic_permittivity": 5.2, "mean_static_permittivity": 8.0, "mean_polar_phonon_meV": 31, "mean_phonon_meV": 20, "rms_displacement_along_one_axis_pm": {"Mg": {"0 K": 6.1, "300 K": 13.4}, "Se": {"0 K": 4.7, "300 K": 12.9}, "Cd": {"0 K": 4.8, "300 K": 14.9}}, "volume_change_in_a_learned_potential_percent": {"0 K": 0.43, "300 K": 0.53}, "axes_change_at_300_K_in_a_learned_potential_percent": {"a": 0.2, "c": 0.14}}, "ground_state": {"method": "r²SCAN+rVV10", "program": "our DFT code", "energy_above_hull_meV_per_atom": 15, "band_gap_eV": 1.84, "magnetic_order": "none"}, "notes_on_the_results": {"notes": ["A second learned potential, PET-MAD, gives its own expansion, likewise of a structure that it relaxed, which moves the gap by −12 meV at 0 K and −20 meV at 300 K, with a slope of −0.051 meV/K.", "Halving that mesh moves the shifts at 0 and 300 K by 12 and 0 meV, and the slope by 0.05 meV/K.", "In VASP's runs for the vibrations, the gap between the wave vectors of the ground state's edges is 1.88 eV before any shift."]}, "run_times": {"this_property": ["Our DFT code, r²SCAN single point (4 atoms, 196 k-points): 5 s on 4 vCPUs (Intel Xeon).", "Our DFT code, r²SCAN DFPT permittivity and Born charges with their ground state (4 atoms, 196 k-points, 256-point k-mesh for the field's response in a reduced basis): 3.8 min on 4 vCPUs (Intel Xeon).", "The learned potential PET-OMAD, relaxation, and quasi-harmonic phonons in supercells (4-atom unit cell): 44 s on 4 vCPUs (AMD EPYC).", "Our DFT code, r²SCAN+rVV10 single point, 7 runs (4 atoms, 392 k-points): 7 to 12 s each on 4 vCPUs (Intel Xeon), summing to 72 s.", "Our DFT code, r²SCAN+rVV10 single point with band energies, 7 runs (4 atoms, 108 k-points): from 9 s to 12 s (both of those: bands at 39 k-points) on 4 vCPUs (Intel Xeon), summing to 77 s.", "The learned potential PET-MAD, relaxation, and quasi-harmonic phonons in supercells (4-atom unit cell): 69 s on 4 vCPUs (AMD EPYC)."]}}